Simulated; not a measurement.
{"formula": "ScPdAl2", "space_group": "Cmcm", "property": "Bader charges", "method": {"name": "r²SCAN, with Bader's analysis of the density", "program": "our DFT code", "known_error": "In our tests on over 100 crystals, our DFT code's and VASP's mean charges of an element differed by 0.01 e in the median, and by about 0.3 e at most, in perchlorates, where our DFT code's match a calculation with all the electrons."}, "notes": ["A Bader charge is not an oxidation state: in a salt it's usually smaller, and in an alloy it also counts how the atoms share the space.", "Our own script averages the atoms' charges, and gives any maximum of the density on a bond between two like atoms of a non-metal or metalloid to those atoms.", "Electrons between the atoms, as in an electride, count as an atom's unless the density has a maximum there."], "structure": {"cell": {"a": 4.197, "b": 9.749, "c": 6.744}, "sites": [["Sc", "4c", 0, 0.0729, 0.25], ["Pd", "4c", 0, 0.7929, 0.25], ["Al", "8f", 0, 0.3615, 0.0502]], "relaxed_in": "r²SCAN", "starting_structure": "a calculated one from the Alexandria database"}, "values": {"mean_charges_e": {"Sc": 1.55, "Pd": -3.33, "Al": 0.89}, "mean_basin_volumes_Å3": {"Sc": 11.8, "Pd": 31.3, "Al": 12.9}}, "ground_state": {"method": "r²SCAN", "program": "our DFT code", "energy_above_hull_meV_per_atom": 0, "magnetic_order": "none"}, "run_times": {"this_property": ["Our DFT code, r²SCAN single point with Bader charges (8 atoms, 600 k-points): 29 s on 4 vCPUs (AMD EPYC)."]}}